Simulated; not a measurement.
{"formula": "Pt3P2", "space_group": "C2/c", "property": "Bader charges", "method": {"name": "r²SCAN, with Bader's analysis of the density", "program": "our DFT code", "known_error": "In our tests on over 100 crystals, our DFT code's and VASP's mean charges of an element differed by 0.01 e in the median, and by about 0.3 e at most, in perchlorates, where our DFT code's match a calculation with all the electrons."}, "notes": ["A Bader charge is not an oxidation state: in a salt it's usually smaller, and in an alloy it also counts how the atoms share the space.", "Our own script averages the atoms' charges, and gives any maximum of the density on a bond between two like atoms of a non-metal or metalloid to those atoms.", "Electrons between the atoms, as in an electride, count as an atom's unless the density has a maximum there.", "The values leave out spin–orbit coupling."], "structure": {"cell": {"a": 11.488, "b": 5.901, "c": 5.203, "beta": 117.44}, "sites": [["Pt", "4e", 0, 0.0498, 0.25], ["Pt", "8f", 0.1245, 0.4038, 0.6639], ["P", "8f", 0.1537, 0.217, 0.1078]], "relaxed_in": "r²SCAN", "starting_structure": "a calculated one from the Alexandria database"}, "values": {"mean_charges_e": {"Pt": -0.21, "P": 0.31}, "mean_basin_volumes_Å3": {"Pt": 17.3, "P": 13.2}}, "ground_state": {"method": "r²SCAN", "program": "our DFT code", "energy_above_hull_meV_per_atom": 96, "magnetic_order": "none"}, "run_times": {"this_property": ["Our DFT code, r²SCAN single point with Bader charges (10 atoms, 600 k-points): 18 s on 16 vCPUs (Intel Xeon)."]}}